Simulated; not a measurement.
{"formula": "C12H24N3O12Sm", "space_group": "R3", "property": "refractive index and optical absorption", "method": {"name": "r²SCAN+rVV10 by independent particles, moved to HSE06's gap, without excitons, local fields, phonons or spin–orbit coupling", "program": "our DFT code", "known_error": "In our tests on three crystals of molecules or rare-gas atoms the refractive index was 6 to 9% too high, partly because their relaxed cells are denser than the measured ones."}, "notes": ["The 4f electrons of Sm are held in the core, so every transition from or to them is missing, and the real crystal can absorb light below these onsets.", "The onsets rest on HSE06's gap, which is too narrow in such crystals, and leave out excitons, which lower a real edge and so take back much of that error, or reverse it. In our two tests, that gap lay 0.3 and 0.4 eV above the measured edge of absorption.", "Coordinates of k are in the reciprocal axes of the conventional cell.", "The remaining notes are on the crystal's structure and ground state.", "Sm is calculated as trivalent, with its 4f electrons held in the core, so their moment and levels are left out. Its PAW file is pslibrary's, regenerated with an added f projector that was set by agreement with VASP.", "Sm's empty 4f level may really lie below the conduction band, and narrow the gap.", "The gap in r²SCAN+rVV10 is usually too narrow, unless a real 4f level lies inside it."], "structure": {"cell": {"a": 16.011, "c": 5.942}, "sites": [["N", "9b", 0.0707, 0.8157, 0.006], ["H", "9b", 0.0093, 0.1126, -0.0306], ["H", "9b", 0.0283, 0.3966, 0.8397], ["H", "9b", 0.0282, 0.4853, 1.0169], ["H", "9b", 0.0185, 0.7307, 0.7154], ["H", "9b", 0.0435, 0.8261, 0.1511], ["H", "9b", 0.1517, 0.7302, 0.5244], ["H", "9b", 0.1426, 0.4145, 0.2241], ["H", "9b", 0.1877, 0.0591, 0.1385], ["Sm", "3a", 0, 0, 0.3938], ["C", "9b", 0.0139, 0.5016, 0.6591], ["C", "9b", 0.0118, 0.7863, 0.8065], ["C", "9b", 0.0327, 0.8672, 0.6429], ["C", "9b", 0.1126, 0.3372, 0.1998], ["O", "9b", -0.0036, 0.8439, 0.4488], ["O", "9b", 0.0452, 0.1243, 0.7025], ["O", "9b", 0.1169, 0.0206, 0.1202], ["O", "9b", 0.1588, 0.3599, 0.8101]], "relaxed_in": "r²SCAN+rVV10", "starting_structure": "a measured one from the Crystallography Open Database"}, "values": {"refractive_index_at_long_wavelengths": 1.62, "electronic_permittivity": 2.61, "refractive_index_at_589_nm": 1.63, "refractive_index_at_589_nm_by_polarisation": {"across c": 1.62, "along c": 1.66}, "birefringence_at_long_wavelengths": 0.041, "birefringence_at_589_nm": 0.04, "abbe_number": 57, "onset_of_direct_absorption_at_1_per_μm_eV": 6.71, "onset_above_band_gap_eV": 0.09, "onset_of_direct_absorption_at_10_per_μm_eV": 6.75, "direct_absorption_at_589_nm_per_μm": 0, "efficiency_of_an_ideal_solar_cell_0.5_μm_thick_by_direct_absorption_percent": 0.0}, "ground_state": {"method": "r²SCAN+rVV10", "program": "our DFT code", "energy_above_hull_meV_per_atom": 89, "magnetic_order_without_4f_moments": "none"}, "notes_on_the_results": {"notes": ["Every transition is moved up by 1.21 eV, which makes the least direct gap 6.71 eV, as in HSE06. The band gap in HSE06 is 6.62 eV, and without phonons nothing is absorbed between the two.", "The transition across r²SCAN+rVV10's least direct gap, at the zone-boundary point k = (0.5, 0, 0.5), is weak: its Kane energy 2|p|²/m is 0.03 eV, as a mean over polarisations (0.04 across c and 0.00 along c). The first transition at that point whose mean Kane energy is 1 eV or more lies 1.60 eV higher. But absorption is strong just above that gap, so the transition across the least direct gap doesn't describe the edge.", "The polarisations' onsets lie close together: their spread, from where one reaches 1 per μm to where all do, is 0.04 eV.", "Up to 14 eV, the mean ε₂, smoothed by 0.1 eV, has 5 peaks, of which the lowest in energy and the most prominent are 2.4 at 7.2 eV, 2.0 at 8.0 eV, 3.2 at 9.8 eV and 2.9 at 13.7 eV.", "The remaining notes are on the crystal's structure and ground state.", "Its volume ends 7% smaller than in the measured structure from which it began. The calculation leaves out thermal and zero-point expansion."]}, "run_times": {"this_property": ["Our DFT code, HSE06 single point with band energies (52 atoms, 16 k-points, bands at 2 k-points): 97 s on 16 vCPUs (AMD EPYC).", "Our DFT code, r²SCAN+rVV10 single point with independent-particle optics (52 atoms, 54 k-points, 211 bands, k·p interpolation between the k-points): 62 s on 16 vCPUs (Intel Xeon).", "Our DFT code, r²SCAN+rVV10 single point with independent-particle optics (52 atoms, 54 k-points, 1 k-point for the optics, 90 empty bands): 55 s on 16 vCPUs (Intel Xeon).", "Together these used 57 vCPU-minutes."]}}